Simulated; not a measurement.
{"series": "Guests making the same hops into vacancies of amorphous Ta₄N, in which only the guest changes", "guest": "Rh", "host": "amorphous Ta₄N", "what": "One Rh atom on a site of Ta, hopping into a vacancy of that site's element beside it. A real glass needn't diffuse by vacancies, which can close up, above all when it's warm.", "method": "Plane-wave PAW DFT in our DFT code, in neutral cells at the host's own lattice, with a Gaussian smearing of 0.1 eV and no vibrational terms. r²SCAN relaxed the atoms to about 0.025 eV/Å, and ran climbing-image elastic bands to 0.06, at the one k-point (¼, ¼, ¼) and without the program's default test that a top has only one unstable direction. Its energies are single points with a search for lower electronic states, on a shifted 2×2×2 mesh, with a smooth cutoff centred on 510 eV, and are extrapolated to no smearing. PBEsol and RPBE have the same structures, scaled to the host's volume in that functional, with no relaxation or search of their own, so a very low barrier can come out negative. They start from r²SCAN's state, or for a foreign guest from V to Ni afresh, with a moment on it.", "search": "The learned potential PET-MAD-S 1.6 tried 24 random vacancies, each with up to three of its nearest like atoms. 21 stayed open at both ends of a hop with a barrier, and each took its easiest such hop. r²SCAN ran 12 of them for the host's own atom, and these are among those that it confirmed. So they aren't a fair sample of all its sites, and probably favour that atom over a guest. A guest starts from that atom's band. The potential also relaxed three bowed paths for it, and r²SCAN ran the lowest that went another way, if that was about as low. Other neighbours' hops, and the vacancy's way back round the guest, weren't tried.", "definitions": "The substitution energy is that of exchanging a host atom for the guest, with both elements as reservoirs. It and the binding count from any lower state to which the host relaxed once its atom was put back (host_settled_by_eV). A vacancy's formation energy is against its own element too. The binding is positive where the guest makes the vacancy cheaper to form. The barrier is the path's top over its start. The activation over the host's own atom is the guest's barrier, less that atom's on the same hop and less the binding. An element's reference is its crystal, relaxed in each functional: face-centred cubic Rh; body-centred cubic Ta. A rate is (kT/h) exp(−barrier/kT), with that prefactor assumed, for a guest that is already at the start. It ignores the hop back, and so is no rate of diffusion. Neighbours lie within 0.45 Å of the sum of the two covalent radii. Charges and volumes are Bader's, and are null where the program warned of unstable basins at or beside the guest, and for Be, whose charges proved erratic. Moments are Hirshfeld's, and in a host that is otherwise no magnet a small one on the cell alone may be an artefact. atoms_near lists those within 3.6 Å of the guest, by their x, y and z from it in Å. band is at the one k-point, and gives each image's distance of the guest from its start in Å, and its energy in eV. Of the other bands, an unfinished one was usually stopped as too high, so its top is no saddle, and one to no well ends under 0.05 eV below its top. band's_warnings are the program's own codes. estimated_change_at_a_relaxed_volume_eV comes from the pressures and the bulk modulus, and isn't included in any value.", "lab_check": "This sort of host hasn't been checked. In metallic glasses, changes between guests in the main method's mean activation over the host's own atom missed those in measured activation energies of diffusion by 105% of their size.", "known_errors": "Sites differ, and one guest's barriers in one host scatter by a median 60% of their mean. A missed path leaves a barrier too high. Twice as many bowed paths from another seed moved 48 barriers by a mean of 0.000 eV (0.0% of their mean size). Going from the one k-point to the mesh moved 1309 barriers of voids and vacancies by a mean of 0.05 eV (5% of their mean size), and a 3×3×3 mesh then moved 16 voids' barriers by a mean of 0.02 eV (1% of their mean size). VASP's r²SCAN, on the same structures, differed from 23 barriers by a mean of 0.005 eV (0.5% of their mean size). The test of a top's order left 13 voids' barriers unchanged, 12 of them in metallic glasses. Three more, in trial cells of nitrides, gave no comparison, as the repeat found a lower start. No larger cell was tried.", "the_host": {"cells": "3 periodic cells with no surface, chosen from four or five for a low energy and no strong Bragg peak, though so small a cell can be partly ordered or demixed. Learned potentials quenched them from the melt (NEP89, under 1 GPa, at about 200 K/ps; PET-MAD-S 1.6 at about 300 K/ps), with springs to keep hot anions from pairing. The learned PET-MAD-S 1.6 annealed each briefly and kept whichever of 650 or more local disturbances, swaps of unlike atoms among them, lowered it, and r²SCAN relaxed it to about zero stress. Such a glass can still settle further, and a deposited film can be more porous, less pure or crystalline.", "atoms_in_a_cell": {"N": 20, "Ta": 80}, "in_r²SCAN_without_spin": {"density_g_cm3": 15.5, "one_cell's_rough_bulk_modulus_GPa": 220, "states_at_the_Fermi_level_per_eV_and_atom": 0.56, "mean_Bader_charges_e": {"N": -1.79, "Ta": 0.45}}}, "over_the_hops": {"on_Ta_sites": {"substitution_energy_eV": {"count": 4, "mean": {"r²SCAN": -0.07, "PBEsol": -0.02, "RPBE": -0.1}, "r²SCAN's_range": [-0.48, 0.37], "r²SCAN's_standard_error": 0.18, "methods'_agreement_beyond_0.05_eV": {"on_each_member's_sign": {"agree": 3, "disagree": 0, "too_close_to_tell": 1}, "on_each_pair's_order": {"agree": 6, "disagree": 0}}}, "binding_to_the_vacancy_eV": {"count": 3, "mean": {"r²SCAN": -0.05, "PBEsol": -0.05, "RPBE": -0.05}, "r²SCAN's_range": [-0.65, 0.42], "r²SCAN's_standard_error": 0.32, "methods'_agreement_beyond_0.05_eV": {"on_each_member's_sign": {"agree": 3, "disagree": 0}, "on_each_pair's_order": {"agree": 3, "disagree": 0}}}, "barrier_eV": {"count": 3, "mean": {"r²SCAN": 1.37, "PBEsol": 1.38, "RPBE": 1.28}, "r²SCAN's_range": [0.84, 2.44], "r²SCAN's_standard_error": 0.53, "methods'_agreement_beyond_0.05_eV": {"on_each_member's_sign": {"agree": 3, "disagree": 0}, "on_each_pair's_order": {"agree": 2, "disagree": 1}}}, "activation_over_the_host's_own_atom_eV": {"count": 3, "mean": {"r²SCAN": 0.51, "PBEsol": 0.57, "RPBE": 0.43}, "r²SCAN's_range": [-0.15, 1.53], "r²SCAN's_standard_error": 0.52, "methods'_agreement_beyond_0.05_eV": {"on_each_member's_sign": {"agree": 2, "disagree": 0, "too_close_to_tell": 1}, "on_each_pair's_order": {"agree": 3, "disagree": 0}}}}}, "hops": [{"hop": 1, "cell": 1, "between_sites_of": "Ta", "barrier_eV": {"r²SCAN": 2.44, "PBEsol": 2.36, "RPBE": 2.3}, "end_over_start_eV": {"r²SCAN": 0.58, "PBEsol": 0.53, "RPBE": 0.58}, "substitution_energy_eV": {"r²SCAN": 0.37, "PBEsol": 0.42, "RPBE": 0.28}, "binding_to_the_vacancy_eV": {"r²SCAN": -0.65, "PBEsol": -0.64, "RPBE": -0.56}, "activation_over_the_host's_own_atom_eV": {"r²SCAN": 1.53, "PBEsol": 1.53, "RPBE": 1.35}, "barrier_of_the_host's_own_atom_eV": {"r²SCAN": 1.56, "PBEsol": 1.47, "RPBE": 1.51}, "vacancy's_formation_energy_with_no_guest_eV": {"r²SCAN": 3.41, "PBEsol": 3.53, "RPBE": 2.99}, "log10_of_the_hop's_rate_per_s": {"100 °C": {"r²SCAN": -20.1, "PBEsol": -19.0, "RPBE": -18.2, "spread": 1.9}, "400 °C": {"r²SCAN": -5.1, "PBEsol": -4.5, "RPBE": -4.1, "spread": 1.0}}, "in_r²SCAN": {"with_no_vacancy": {"distance_from_the_site_Å": 0.4, "neighbours": {"N": {"count": 1, "shortest_Å": 2.45, "mean_Å": 2.45}, "Ta": {"count": 12, "shortest_Å": 2.62, "mean_Å": 3.06}}, "charge_e": -1.12, "volume_Å³": 20.1, "moment_μB": 0.0}, "at_the_start": {"neighbours": {"N": {"count": 1, "shortest_Å": 2.39, "mean_Å": 2.39}, "Ta": {"count": 11, "shortest_Å": 2.69, "mean_Å": 3.04}}, "charge_e": -1.02, "volume_Å³": 20.8, "moment_μB": 0.0, "atoms_near": "N -1.83 1.10 -1.07; Ta -0.07 -1.62 2.15; Ta 1.89 -1.91 -0.10; Ta -0.44 1.48 2.21; Ta 1.29 2.50 0.18; Ta -2.88 0.35 0.59; N -0.29 -0.80 -2.88; Ta 2.64 0.26 1.70; Ta -1.39 2.87 -0.13; Ta -1.56 -2.81 0.29; Ta 2.83 0.78 -1.36; Ta -2.22 -0.49 -2.36; Ta -0.35 -2.75 -2.18"}, "at_the_top": {"neighbours": {"N": {"count": 2, "shortest_Å": 2.07, "mean_Å": 2.26}, "Ta": {"count": 8, "shortest_Å": 2.43, "mean_Å": 3.1}}, "charge_e": -0.3, "volume_Å³": 20.1, "moment_μB": 0.0, "atoms_near": "N -2.05 -0.06 0.24; Ta 1.28 1.33 1.58; N -0.40 -1.93 -1.47; Ta -1.59 1.74 1.32; N 1.85 -0.12 -1.98; Ta 2.81 -0.39 -0.04; Ta -2.40 -1.67 -1.06; Ta 1.64 -2.25 -1.82; Ta 0.28 3.28 -0.76; N 0.17 3.10 1.34; Ta 2.32 1.94 -1.72; Ta -0.44 0.23 3.46"}, "moving_most_across_the_top": "the guest", "at_the_end": {"neighbours": {"N": {"count": 1, "shortest_Å": 2.17, "mean_Å": 2.17}, "Ta": {"count": 9, "shortest_Å": 2.7, "mean_Å": 2.95}}, "charge_e": -0.82, "volume_Å³": 19.9, "moment_μB": 0.0}, "jump_Å": 3.55, "neighbours_left_behind": 9, "other_atoms_that_moved_over_1_Å": [], "band": [[0.0, 0.0], [0.5, 0.54], [1.2, 1.71], [1.8, 2.54], [2.5, 1.71], [3.1, 1.05], [3.5, 0.65]], "other_bands'_tops_eV": ["2.54"], "moved_with_spin": false, "rise_in_the_cell's_pressure_from_start_to_top_GPa": 0.53, "estimated_change_at_a_relaxed_volume_eV": {"barrier": 0.0}}}, {"hop": 2, "cell": 1, "between_sites_of": "Ta", "no_barrier": "The guest hardly rests at its start, as its path rises by under 0.05 eV, on the band or in the single points.", "no_binding": "The guest's places with and without the vacancy are 1.6 Å apart, so the difference between two sites might count as binding.", "doubts": ["At the start, the guest lies over 1 Å from its place in the hop of the host's own atom."], "substitution_energy_eV": {"r²SCAN": 0.03, "PBEsol": 0.07, "RPBE": 0.02}, "barrier_of_the_host's_own_atom_eV": {"r²SCAN": 0.37, "PBEsol": 0.37, "RPBE": 0.33}, "vacancy's_formation_energy_with_no_guest_eV": {"r²SCAN": 1.6, "PBEsol": 1.64, "RPBE": 1.47}, "in_r²SCAN": {"with_no_vacancy": {"distance_from_the_site_Å": 0.2, "neighbours": {"N": {"count": 2, "shortest_Å": 2.19, "mean_Å": 2.3}, "Ta": {"count": 11, "shortest_Å": 2.64, "mean_Å": 2.96}}, "charge_e": -1.01, "volume_Å³": 18.7, "moment_μB": 0.0}, "at_the_start": {"neighbours": {"Ta": {"count": 9, "shortest_Å": 2.69, "mean_Å": 2.98}}, "charge_e": -1.06, "volume_Å³": 21.9, "moment_μB": 0.0, "atoms_near": "Ta 2.08 -1.36 -1.04; Ta 2.41 1.02 0.71; Ta 1.29 -1.35 2.01; N -2.41 0.54 -1.34; Ta 0.18 1.29 2.57; Ta 0.26 2.95 0.23; Ta -0.78 -2.84 0.74; Ta -2.57 -1.41 -0.78; N -0.08 2.52 -1.94; Ta -0.49 -2.21 -2.41; Ta 1.81 1.82 -2.26"}}}, {"hop": 3, "cell": 2, "between_sites_of": "Ta", "barrier_eV": {"r²SCAN": 0.84, "PBEsol": 0.99, "RPBE": 0.74}, "end_over_start_eV": {"r²SCAN": -0.44, "PBEsol": -0.34, "RPBE": -0.33}, "substitution_energy_eV": {"r²SCAN": -0.48, "PBEsol": -0.41, "RPBE": -0.51}, "binding_to_the_vacancy_eV": {"r²SCAN": 0.42, "PBEsol": 0.41, "RPBE": 0.35}, "activation_over_the_host's_own_atom_eV": {"r²SCAN": -0.15, "PBEsol": 0.03, "RPBE": -0.14}, "barrier_of_the_host's_own_atom_eV": {"r²SCAN": 0.56, "PBEsol": 0.56, "RPBE": 0.53}, "vacancy's_formation_energy_with_no_guest_eV": {"PBEsol": 4.45, "RPBE": 4.03}, "log10_of_the_hop's_rate_per_s": {"100 °C": {"r²SCAN": 1.6, "PBEsol": -0.5, "RPBE": 2.9, "spread": 3.4}, "400 °C": {"r²SCAN": 6.9, "PBEsol": 5.7, "RPBE": 7.6, "spread": 1.9}}, "in_r²SCAN": {"with_no_vacancy": {"distance_from_the_site_Å": 0.4, "neighbours": {"Ta": {"count": 11, "shortest_Å": 2.55, "mean_Å": 2.96}}, "charge_e": -1.28, "volume_Å³": 20.4, "moment_μB": 0.0}, "at_the_start": {"neighbours": {"N": {"count": 1, "shortest_Å": 2.44, "mean_Å": 2.44}, "Ta": {"count": 10, "shortest_Å": 2.59, "mean_Å": 2.98}}, "charge_e": -1.09, "volume_Å³": 21.6, "moment_μB": 0.0, "atoms_near": "N 2.19 0.40 1.02; Ta -1.45 0.55 -2.07; Ta 0.35 -2.63 0.20; Ta -1.75 -1.12 1.84; Ta -0.77 1.53 2.21; Ta 1.21 -0.55 2.57; Ta 0.99 1.95 -2.03; N 0.19 2.95 1.08; Ta -3.13 0.34 -0.15; Ta 3.08 0.41 -0.80; Ta -1.22 3.11 -0.46; Ta -2.16 -2.44 -0.93"}, "at_the_top": {"neighbours": {"Ta": {"count": 8, "shortest_Å": 2.54, "mean_Å": 3.01}}, "charge_e": -0.88, "volume_Å³": 22.5, "moment_μB": 0.0, "atoms_near": "Ta -2.06 1.07 -1.02; Ta -0.32 -2.31 1.27; Ta 0.39 2.48 -0.97; Ta 2.60 0.88 0.07; N 1.88 0.88 1.95; N 0.87 -2.60 -0.92; Ta 2.52 -1.91 0.14; Ta 0.67 -0.09 3.20; Ta -2.89 -2.02 0.01; Ta -2.28 -0.57 2.63; Ta -2.05 -1.04 -2.77"}, "moving_most_across_the_top": "the guest", "at_the_end": {"neighbours": {"N": {"count": 2, "shortest_Å": 2.28, "mean_Å": 2.28}, "Ta": {"count": 12, "shortest_Å": 2.8, "mean_Å": 3.09}}, "charge_e": -0.87, "volume_Å³": 20.8, "moment_μB": 0.0}, "jump_Å": 2.82, "neighbours_left_behind": 7, "other_atoms_that_moved_over_1_Å": [], "band": [[0.0, 0.0], [0.2, 0.16], [0.7, 0.51], [1.2, 0.84], [1.8, 0.28], [2.4, -0.24], [2.8, -0.47], [2.8, -0.46]], "moved_with_spin": false, "rise_in_the_cell's_pressure_from_start_to_top_GPa": 0.43, "estimated_change_at_a_relaxed_volume_eV": {"barrier": 0.01}}}, {"hop": 4, "cell": 3, "between_sites_of": "Ta", "barrier_eV": {"r²SCAN": 0.84, "PBEsol": 0.8, "RPBE": 0.79}, "end_over_start_eV": {"r²SCAN": -1.3, "PBEsol": -1.36, "RPBE": -1.26}, "substitution_energy_eV": {"r²SCAN": -0.2, "PBEsol": -0.18, "RPBE": -0.2}, "binding_to_the_vacancy_eV": {"r²SCAN": 0.07, "PBEsol": 0.09, "RPBE": 0.06}, "activation_over_the_host's_own_atom_eV": {"r²SCAN": 0.14, "PBEsol": 0.16, "RPBE": 0.09}, "barrier_of_the_host's_own_atom_eV": {"r²SCAN": 0.63, "PBEsol": 0.56, "RPBE": 0.64}, "vacancy's_formation_energy_with_no_guest_eV": {"r²SCAN": 2.87, "PBEsol": 2.98, "RPBE": 2.57}, "log10_of_the_hop's_rate_per_s": {"100 °C": {"r²SCAN": 1.5, "PBEsol": 2.1, "RPBE": 2.2, "spread": 0.7}, "400 °C": {"r²SCAN": 6.8, "PBEsol": 7.1, "RPBE": 7.2, "spread": 0.4}}, "in_r²SCAN": {"with_no_vacancy": {"distance_from_the_site_Å": 0.2, "neighbours": {"N": {"count": 2, "shortest_Å": 2.04, "mean_Å": 2.05}, "Ta": {"count": 10, "shortest_Å": 2.58, "mean_Å": 2.9}}, "charge_e": -0.94, "volume_Å³": 17.8, "moment_μB": 0.0}, "at_the_start": {"neighbours": {"N": {"count": 2, "shortest_Å": 2.06, "mean_Å": 2.08}, "Ta": {"count": 9, "shortest_Å": 2.52, "mean_Å": 2.86}}, "charge_e": -0.89, "volume_Å³": 19.0, "moment_μB": 0.0, "atoms_near": "N 1.80 0.57 -0.81; N -0.91 -1.60 1.00; Ta 1.36 1.94 0.87; Ta -2.62 -0.35 0.34; Ta 1.50 -1.25 -1.82; Ta -1.38 0.28 -2.28; Ta -0.72 -0.06 2.61; Ta -1.10 -2.52 -0.90; Ta -1.47 2.50 -0.20; Ta 1.02 2.03 -2.29; N -2.63 0.79 2.14; Ta 0.79 -3.06 1.55; N -1.08 2.50 -2.26; N 0.82 3.42 -0.61"}, "at_the_top": {"neighbours": {"N": {"count": 2, "shortest_Å": 2.17, "mean_Å": 2.23}, "Ta": {"count": 6, "shortest_Å": 2.56, "mean_Å": 2.8}}, "charge_e": -0.47, "volume_Å³": 19.7, "moment_μB": 0.0, "atoms_near": "N -2.04 -0.54 0.52; N 0.50 1.62 -1.53; Ta 0.14 -0.17 -2.55; Ta -0.35 -2.27 1.13; Ta 0.08 2.72 0.18; Ta -1.82 1.00 1.95; N 1.78 -2.04 1.13; Ta -2.15 -1.50 -1.36; Ta 2.30 -1.81 -1.18; N -0.50 0.58 3.51"}, "moving_most_across_the_top": "the guest", "at_the_end": {"neighbours": {"N": {"count": 1, "shortest_Å": 2.17, "mean_Å": 2.17}, "Ta": {"count": 10, "shortest_Å": 2.65, "mean_Å": 3.04}}, "charge_e": -0.91, "volume_Å³": 21.2, "moment_μB": 0.0}, "jump_Å": 3.32, "neighbours_left_behind": 9, "other_atoms_that_moved_over_1_Å": [], "band": [[0.0, 0.0], [0.2, 0.11], [0.6, 0.3], [1.1, 0.65], [1.6, 0.8], [2.2, 0.03], [2.8, -1.1], [3.3, -1.39]], "moved_with_spin": false, "rise_in_the_cell's_pressure_from_start_to_top_GPa": -0.75, "estimated_change_at_a_relaxed_volume_eV": {"barrier": -0.05}}}], "run_times": ["r²SCAN relaxations and elastic bands in our DFT code, for a hop into a vacancy, 3 runs (99 atoms): 32 to 48 s each on one H100.", "searches for lower electronic states, and single points in r²SCAN, PBEsol and RPBE, in our DFT code, 10 runs (99 to 100 atoms): 51 to 167 s each on one H200.", "a search for paths on the learned potential PET-MAD-S 1.6, 4 runs (99 atoms): 261 to 502 s each on 4 vCPUs (AMD EPYC, Intel Xeon).", "r²SCAN relaxations and elastic bands in our DFT code, for a hop into a vacancy, 4 runs (99 atoms): 860 to 2,172 s each on 16 vCPUs (AMD EPYC).", "r²SCAN relaxations in our DFT code, of a guest on the host's site, 4 runs (100 atoms): 303 to 448 s each on 8 vCPUs (AMD EPYC, Intel Xeon).", "searches for lower electronic states, and single points in r²SCAN, PBEsol and RPBE, in our DFT code, 4 runs (100 atoms): 1,939 to 2,498 s each on 16 vCPUs (AMD EPYC, Intel Xeon).", "r²SCAN relaxations and elastic bands in our DFT code, for a hop into a vacancy (99 atoms): 36 s on one H200.", "r²SCAN relaxation of an element's crystal in our DFT code, 2 runs (1 atoms): 9 to 11 s each on 8 vCPUs (AMD EPYC).", "PBEsol relaxation of an element's crystal in our DFT code, 2 runs (1 atoms): 7 to 8 s each on 8 vCPUs (AMD EPYC).", "RPBE relaxation of an element's crystal in our DFT code, 2 runs (1 atoms): 9 s each on 8 vCPUs (AMD EPYC).", "searches for lower electronic states, and single points in r²SCAN, PBEsol and RPBE, in our DFT code (100 atoms): 65 s on one H100."]}